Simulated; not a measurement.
{"formula": "SrMoO4", "space_group": "I4_1/a", "property": "the optical frequencies, with the atoms that move in each", "method": {"name": "lattice dynamics at Γ, starting from the crystal as relaxed in RPBE", "program": "our DFT code", "run_in": "RPBE", "as_run": ["Our DFT code calculated the vibrations at Γ by perturbation theory in RPBE, for the relaxed crystal."], "in_general": "The harmonic frequencies at the zone centre of the primitive cell are calculated in the ground state's own method and magnetic order, for a metal or an insulator. They leave out the longitudinal shift, anharmonicity and the rest of the zone, so they can't show that a crystal is stable. Against 15 or more crystals' measurements, r²SCAN's and HSE06's highest frequency was typically 2 or 3% off, more if soft. Our DFT code gives the force constants, or VASP the forces on displaced atoms, from which our own scripts take them. The scripts impose the crystal's symmetry and the acoustic sum rule, and find the modes."}, "notes": ["Our DFT code calculated the vibrations at Γ by perturbation theory in RPBE, for the relaxed crystal."], "values": {"lowest_optical_vibration_at_Γ_in_cm⁻¹": 96, "highest_vibration_at_Γ_without_the_longitudinal_shift_in_cm⁻¹": 861}, "structure": {"origin_choice": 2, "cell": {"a": 5.545, "c": 12.484}, "sites": [["Sr", "4a", 0, 0.25, 0.125], ["Mo", "4b", 0, 0.25, 0.625], ["O", "16f", 0.1275, 0.0122, 0.7037]], "relaxed_in": "RPBE", "starting_structure": "a measured one from the Crystallography Open Database"}, "notes_on_the_results": {"notes": ["Optical vibrations at Γ in cm⁻¹, each with the element that has the largest share of its kinetic energy: 96 (×2, 86% Sr), 97 (62% Mo), 111 (64% Sr), 113 (×2, 62% Sr), 113 (×2, 50% Mo), 123 (85% Sr), 132 (×2, 94% O), 162 (100% O), 195 (×2, 91% O), 227 (100% O), 267 (84% O), 302 (×2, 82% O), 304 (100% O), 304 (99% O), 351 (94% O), 358 (×2, 90% O), 364 (100% O), 371 (98% O), 763 (81% O), 765 (×2, 78% O), 775 (×2, 77% O), 814 (78% O), 859 (100% O), 861 (100% O). In a polar crystal these are the transverse frequencies.", "Each element's frequency in cm⁻¹, if one of its atoms moved in every primitive cell, all in step, with the other atoms held, as a root mean square over sites and directions: Sr 102, Mo 388 and O 479. The root mean square of all the frequencies at Γ, with the three acoustic ones as zero, is 424 cm⁻¹."]}, "run_times": {"this_calculation": ["Our DFT code, RPBE DFPT Γ-point phonons with their ground state (12 atoms, 4×4×4 k-mesh): 19 s on 16 vCPUs (AMD EPYC)."]}}